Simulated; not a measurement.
{"fragment": "Mo(OH)Cl4", "formula": "MoHOCl4", "face": "Mo(111)", "about": "Part of a network of reactions for the thermal atomic layer deposition of Mo on itself. The slab was cut from the crystal at rev-vdW-DF2's lattice (a = 3.149 Å), and is 9.7 Å thick, with its lowest 50% of atoms held. In rev-vdW-DF2 its surface energy is 8% above that of the lowest face that was tried, (110). In rev-vdW-DF2's tests of this slab with Cl, CO and an adatom, a finer k-mesh than the energies' moved an energy of adsorption by up to 0.03 eV (1.5%), a wider cell (where the site was the same) by 0.010 eV (0.6%), and more held layers by 0.06 eV (3.7%), where the percentages are of those energies' mean size.", "method": "Plane-wave PAW DFT. rev-vdW-DF2 made the structures and vibrations, from starts that learned potentials proposed, and r²SCAN+rVV10, optB88-vdW and RPBE are single points on those structures. optB88-vdW is close kin to rev-vdW-DF2, so their agreement shows little, and RPBE has no dispersion, so it binds large fragments too weakly. A star marks what is adsorbed. Each fragment is alone in its cell on a clean face, where a film that grows is crowded and rough. Energies are electronic, with no zero-point energy unless they say so. The slab is Mo84, with its lowest 42 atoms held, in a cell of 1.20 nm² by 27.5 Å, with a dipole correction. Its k-mesh is 2×2 shifted for structures and 3×3 shifted for energies, which are extrapolated from a Gaussian smearing of 0.2 eV. Each energy had a search for lower electronic states. rev-vdW-DF2's also tested for a magnet, and the other methods have spin only where it found one. Free molecules and solids were relaxed in rev-vdW-DF2 too, in cells and meshes of their own, and each method has one cutoff for them and the slab. Atoms count as bonded within 1.22 times the sum of their covalent radii plus 0.1 Å, and hollows of different stacking aren't told apart. Wavenumbers are with the slab held still, so by the reduced mass the stretch of a bond to one of its atoms is too low, by up to about half where that atom is much the lighter.", "search": "The learned potential PET-MAD relaxed 112 starts, which were made by docking it at random sites. It then tried 96 changes to the lowest. Another learned potential relaxed 144 more starts. DFT relaxed 5 of the proposed structures.", "known_errors": ["Against 9 binding energies of H, O and small molecules on Ru, Rh and Ir, derived from measurements, the mean absolute error was 0.33 eV (29% of the mean size) in rev-vdW-DF2, 0.49 (43%) in r²SCAN+rVV10, 0.33 (29%) in optB88-vdW and 0.29 (25%) in RPBE. In rev-vdW-DF2, all of them were too strong. RPBE's error is mostly that of NH₃ and two alkanes, which it binds too weakly or not at all. In rev-vdW-DF2, 7 differences between them of over 0.2 eV (0.61 on average) were 25% off, and 100% had the right sign. So rev-vdW-DF2 missed our pass mark (0.2 eV and 25%, with differences under 50% off and 85% right in sign). Trends between faces are barely tested. No measured case had a halogen, a precursor or a large ligand, or was on Mo or a compound.", "In all 26 whole reactions that were checked against tabulated enthalpies (of metal halides, carbonyls and RuO₄), all four methods put the way from the gaseous precursor to the film too far uphill, by a mean 1.6 to 1.9 eV a molecule (47% to 57% of the mean size). Their spread doesn't show this error, and how it's shared among the steps is unknown.", "A random 75 early fragments were searched again, about three times as hard and from another seed. In rev-vdW-DF2 that found a state over 0.1 eV lower (3% of a mean formation energy) in 6 of them, by at most 0.8 eV. The larger ones among them had had about 50 to 65 starts on PET-MAD, where later ones have 112."], "first_starts_that_became_something_else_on_PET-MAD": {"Mo(OH)Cl3* + Cl*": 25, "Mo(OH)Cl2* + 2 Cl*": 24, "Mo(OH)Cl* + 3 Cl*": 16, "MoCl2* + OH* + 2 Cl*": 5, "others": 4}, "formation_energy_eV": {"reaction": "Mo(solid) + 4 HCl(g) + H2O(g) → Mo(OH)Cl4* + 2.5 H2(g)", "rev-vdW-DF2": -7.55, "r²SCAN+rVV10": -8.3, "optB88-vdW": -7.78, "RPBE": -5.31, "range": "2.99 eV, 41% of their mean size (0.75 eV without RPBE)", "signs": "agree"}, "in_rev-vdW-DF2": {"bonded": "Mo to 7 Mo; Cl to 2 Mo (×3); O to 1 Mo", "bonds_to_the_slab_Å": {"Mo1–Mo(s)": [2.86, 2.92, 2.95, 3.09, 3.12, 3.21, 3.46], "Cl2–Mo(s)": [2.47, 2.53], "Cl3–Mo(s)": [2.51, 2.54], "Cl5–Mo(s)": [2.48, 2.53], "O6–Mo(s)": [1.99]}, "own_bonds_Å": {"Mo1–Cl2": 2.56, "Mo1–Cl3": 2.53, "Mo1–Cl4": 2.43, "Mo1–Cl5": 2.63, "Mo1–O6": 2.1, "O6–H7": 0.98}, "bader_charge_e": -1.83, "bader_charges_e": {"Mo1": 1.01, "Cl2": -0.58, "Cl3": -0.56, "Cl4": -0.56, "Cl5": -0.58, "O6": -1.14, "H7": 0.6}, "work_function_eV": {"clean": 4.27, "with_it": 4.84}, "d_band_centre_of_the_bonded_atoms_when_clean_eV": -0.17, "largest_move_of_a_slab_atom_Å": 0.23, "wavenumbers_cm-1": "44 72 104 123 130 136 155 169 174 189 204 208 246 251 260 268 293 410 516 705 3595", "structure_Å": "Mo1 0.00 0.00 1.39; Cl2 1.73 -1.86 1.75; Cl3 -2.09 1.37 1.78; Cl4 0.28 0.13 3.80; Cl5 1.26 2.29 1.73; O6 -1.29 -1.52 2.04; H7 -1.06 -1.91 2.91; Mo(s) 0.15 0.08 -1.52; Mo(s) 0.95 -2.31 -0.62; Mo(s) 1.89 2.05 -0.66; Mo(s) -2.33 0.55 -0.61; Mo(s) -1.62 -2.00 0.14; Mo(s) 2.77 -0.37 0.08; Mo(s) -0.66 2.57 0.10"}, "doubts": ["Some of these results are doubtful; see the notes after them."], "notes_on_the_results": {"doubts": ["In DFT 3 of its 5 starts didn't stay whole, and the lowest of those became Mo(OH)Cl* + 3 Cl*, so this minimum may be a high and short-lived one, whose energy is no guide to how strongly the face binds it."]}, "run_times": ["a search for a fragment's poses with the learned potential PET-MAD (91 atoms): 1,163 s on 16 vCPUs (Intel Xeon).", "relaxations with a learned potential, and not DFT (91 atoms): 33 s on one shared H100.", "rev-vdW-DF2 relaxation of a slab, 6 runs (84 to 91 atoms): 71 to 1,723 s each on 16 vCPUs (AMD EPYC, Intel Xeon).", "rev-vdW-DF2 single point on a slab, with a search for lower electronic states, 3 runs (84 to 91 atoms): 73 to 595 s each on 16 vCPUs (AMD EPYC, Intel Xeon).", "r²SCAN+rVV10 single point on a slab, with a search for lower electronic states, 2 runs (84 to 91 atoms): 220 to 299 s each on 16 vCPUs (AMD EPYC).", "optB88-vdW single point on a slab, with a search for lower electronic states, 2 runs (84 to 91 atoms): 70 to 120 s each on 16 vCPUs (AMD EPYC).", "RPBE single point on a slab, with a search for lower electronic states, 2 runs (84 to 91 atoms): 80 to 248 s each on 16 vCPUs (AMD EPYC, Intel Xeon).", "rev-vdW-DF2 force constants of an adsorbate by finite differences in the DFT code, 2 runs (91 atoms): 493 to 741 s each on 16 vCPUs (AMD EPYC, Intel Xeon)."]}